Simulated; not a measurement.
{"formula": "Co21Sn2B6", "space_group": "Fm-3m", "property": "vacancy", "of": {"defect": "Co vacancy", "site": ["Co", "32f", 0.3856, 0.3856, 0.3856], "charge": 0}, "method": {"name": "r²SCAN supercell, relaxed in a fixed cell", "program": "dft", "known_error": "In 25 pure metals the vacancy's energy was 0.3 eV from the measured one on average and up to 1.1 eV off; no alloy or metallic compound was checked, and of magnetic compounds only two oxides, whose O vacancies were 0.3 and 0.9 eV too high."}, "notes": ["It is in a ferromagnetic supercell of 116 atoms that repeats every 10.5 Å.", "An element's sites are numbered in the order in which the structure lists them.", "The values leave out spin–orbit coupling.", "The remaining notes are on the crystal's structure and ground state.", "r²SCAN puts the magnetic metals Cr, Fe and Co too low in energy beside many of their compounds, so one that has been made can seem unstable, most of all where that element is among its competing phases. r²SCAN puts grey tin, the reference for Sn, about 0.1 eV per atom too far below white tin, the metal (against the real difference in Mehl et al., arXiv:2010.07168). So a metal's formation energy can be about 0.1 eV too high for each Sn atom, as our fit to measured intermetallics also finds, with a wide scatter. That changes its energy above the hull only where elemental Sn is a competing phase.", "r²SCAN can give a metal moments that are too large, or that the real one lacks, and can choose the wrong order."], "caution": "Some of these results are doubtful; see the notes after them.", "structure": {"cell": {"a": 10.514}, "sites": [["Co", "4a", 0, 0, 0], ["Co", "32f", 0.3856, 0.3856, 0.3856], ["Co", "48h", 0, 0.1704, 0.1704], ["Sn", "8c", 0.25, 0.25, 0.25], ["B", "24e", 0.2737, 0, 0]], "relaxed_in": "r²SCAN", "starting_structure": "a calculated one from the Materials Project"}, "values": {"formation_energy_with_its_atom_put_in_its_element_eV": 0.99, "the_same_with_no_atom_moved_eV": 1.48, "element_as": "ferromagnetic fcc Co (space group Fm-3m, lower in r²SCAN than its usual form)", "change_of_net_moment_muB": -1.1}, "ground_state": {"method": "r²SCAN", "program": "dft", "energy_above_hull_meV_per_atom": 39, "magnetic_order": "ferromagnetic"}, "notes_on_the_results": {"notes": ["Of the sites that DFT relaxed, the cheapest is Co2.", "Relaxing moves the nearest atoms: 3 B by 0.08 Å outwards on average; 3 Co by 0.17 Å inwards on average; 1 Sn by 0.38 Å inwards.", "A learned potential (PET-OMat) gave DFT its first guesses, and found no other low minimum by pushing the atoms around this vacancy. From the undistorted crystal, DFT reached the same energy. Also relaxed: Co1, 0.24 eV higher (its largest move is Co's 0.03 Å); Co3, 0.63 eV higher (its largest move is Co's 0.10 Å). That comparison is only on the relaxation's coarser k-points.", "The crystal lies above a mixture that has elemental Co, so Co's chemical potential in it may be above the element's, which would raise the energy by as much."]}, "run_times": {"this_property": ["Choice of a supercell: 1 s on 16 vCPUs (Intel Xeon).", "The learned potential PET-OMat, relaxations of a supercell with a vacancy (115 atoms, 3 defect positions): 2.5 min on 16 vCPUs (AMD EPYC).", "r²SCAN relaxation in a fixed cell, 5 runs (3×3×3 k-mesh, spin-polarised): from 2.3 min (115 atoms, 5 steps) to 33 min (115 atoms, 11 steps) on 16 vCPUs (AMD EPYC), summing to 58 min.", "r²SCAN single point, 4 runs (spin-polarised): from 36 s (29 atoms, 8×8×8 k-mesh) to 10 min (115 atoms, 3×3×3 k-mesh) on 16 vCPUs (AMD EPYC), summing to 19 min.", "r²SCAN single point (29 atoms, 108 k-points, spin-polarised): 42 s on 4 vCPUs (AMD EPYC).", "r²SCAN single point (115 atoms, 128 k-points, spin-polarised): 11 min on 32 vCPUs (AMD EPYC).", "Together these used 27 vCPU-hours.", "Its runs, timed or not, include those on the perfect crystal, but not any shared ones behind its element's energy."]}}